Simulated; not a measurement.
{"formula": "CuCoIrO6", "space_group": "P-1", "property": "electric field gradients and quadrupole couplings", "method": {"name": "r²SCAN+U (U = 3 eV on Cu and 2.3 eV on Co)", "program": "dft", "known_error": "These runs use the DFT code's usual PAW data, as the ground state did."}, "notes": ["The gradients are for atoms at rest. Vzz is the tensor's principal value of largest size. A coupling is the size of eQVzz/h, for the isotope's tabulated quadrupole moment Q (Stone, IAEA, INDC(NDS)-0833, 2021). A site's number counts its element's sites in the structure's order.", "Spin–orbit coupling is left out, which can move the gradients at and beside Ir. In our tests it moved some heavy elements' by next to nothing, and Bi's in Bi₂Se₃ by over half.", "The gradient at Ir depends on how its open d shell is filled, which spin–orbit coupling, left out here, can change. In our tests on four salts of Fe with nearly degenerate d orbitals, the splittings were mostly 1.6 to 3 times too large.", "The remaining notes are on the crystal's structure and ground state.", "The magnetic orders were compared without spin–orbit coupling, which is strong on Ir, and can change which is lowest.", "r²SCAN+U can choose the wrong magnetic order, or give one to a crystal that really has none.", "With a U, an order of the d orbitals can distort a crystal far more than it really does."], "caution": "The crystal's structure or ground state is in some doubt; see the notes after the results.", "values": {"sites": {"Cu1": {"Vzz_1e21_V_per_m2": -16.7, "asymmetry": 0.73, "isotope": "63Cu", "quadrupole_coupling_size_MHz": 88.9, "highest_NQR_line_MHz": 48.2}, "Cu2": {"Vzz_1e21_V_per_m2": -16.8, "asymmetry": 0.62, "isotope": "63Cu", "quadrupole_coupling_size_MHz": 89.6, "highest_NQR_line_MHz": 47.6}, "Co": {"Vzz_1e21_V_per_m2": 2.12, "asymmetry": 0.6, "isotope": "59Co", "quadrupole_coupling_size_MHz": 21.6, "highest_NQR_line_MHz": 4.45}, "Ir": {"Vzz_1e21_V_per_m2": 12.4, "asymmetry": 0.39, "isotope": "191Ir", "quadrupole_coupling_size_MHz": 245, "highest_NQR_line_MHz": 125}, "O1": {"Vzz_1e21_V_per_m2": -4.14, "asymmetry": 0.66, "isotope": "17O", "quadrupole_coupling_size_MHz": 2.56, "highest_NQR_line_MHz": 0.716}, "O2": {"Vzz_1e21_V_per_m2": -8.14, "asymmetry": 0.45, "isotope": "17O", "quadrupole_coupling_size_MHz": 5.04, "highest_NQR_line_MHz": 1.46}, "O3": {"Vzz_1e21_V_per_m2": -6.78, "asymmetry": 0.52, "isotope": "17O", "quadrupole_coupling_size_MHz": 4.2, "highest_NQR_line_MHz": 1.2}, "O4": {"Vzz_1e21_V_per_m2": -4.63, "asymmetry": 0.71, "isotope": "17O", "quadrupole_coupling_size_MHz": 2.86, "highest_NQR_line_MHz": 0.795}, "O5": {"Vzz_1e21_V_per_m2": -3.24, "asymmetry": 0.56, "isotope": "17O", "quadrupole_coupling_size_MHz": 2.0, "highest_NQR_line_MHz": 0.571}, "O6": {"Vzz_1e21_V_per_m2": -4.03, "asymmetry": 0.35, "isotope": "17O", "quadrupole_coupling_size_MHz": 2.49, "highest_NQR_line_MHz": 0.73}}}, "structure": {"cell": {"a": 4.853, "b": 4.877, "c": 8.659, "alpha": 92.13, "beta": 92.17, "gamma": 117.65}, "sites": [["Cu", "1a", 0, 0, 0], ["Cu", "1b", 0, 0, 0.5], ["Co", "2i", 0.3289, 0.6783, 0.2501], ["Ir", "2i", 0.3356, 0.6613, 0.7504], ["O", "2i", 0.0083, 0.6488, 0.8672], ["O", "2i", 0.011, 0.6671, 0.3717], ["O", "2i", 0.3368, 0.9924, 0.1282], ["O", "2i", 0.349, 0.9892, 0.6321], ["O", "2i", 0.3703, 0.383, 0.367], ["O", "2i", 0.3784, 0.3657, 0.8679]], "relaxed_in": "r²SCAN+U (U = 3 eV on Cu and 2.3 eV on Co)", "starting_structure": "a calculated one from the Alexandria database"}, "ground_state": {"method": "r²SCAN+U", "program": "dft", "energy_above_hull_meV_per_atom": 120, "magnetic_order": "antiferromagnetic"}, "notes_on_the_results": {"notes": ["By Löwdin's projections in the DFT code, Ir's d orbitals hold 6.55 electrons, and dxy + dx²−y² − (dxz + dyz)/2 − dz² is +0.02, with z along the axis of Vzz. These counts move charge from anions to cations, so they compare only between sites with like neighbours, and to about 0.03 electron. A positive imbalance makes Vzz more positive, but uneven p orbitals, which aren't counted, often outweigh it.", "The gradient at Ir is less sure than the known error says.", "At Cu1, Cu2, Co, O1, O2, O3, O4, O5 and O6, a coarser mesh of k-points may change the gradient by up to a quarter, or by 0.04 × 10²¹ V/m² where it is small.", "The gradients are those of the magnetic state, whose order, uneven filling of the orbitals or slight distortion can give a site a gradient or an asymmetry that the structure's symmetry forbids. Where it makes a site's atoms differ, the largest is given. Vzz runs from +9.4 to +12.4 at Ir, from +1.46 to +2.12 at Co, from −4.14 to −3.96 at O1, from −4.63 to −4.27 at O4 and from −3.24 to −3.09 at O5. An NQR line leaves out the hyperfine field of that order, which would split it.", "The remaining notes are on the crystal's structure and ground state.", "The crystal's structure is within 0.1 Å of space group C2/c.", "The crystal's relaxation began in space group P-31c with 18 atoms in the primitive cell, and didn't keep that symmetry.", "The electrons with a U may settle in several states, and this is the lowest that a search found in this cell.", "The crystal comes out as a metal with its U, which suits insulators: a U favours moments, and an order of charges or orbitals that would open a gap can be missed.", "We don't give the band gap with spin–orbit coupling, which is in doubt."]}, "run_times": {"this_property": ["r²SCAN+U single point with electric field gradients (36 atoms, 300 k-points, spin-polarised): 15 min on 16 vCPUs (Intel Xeon).", "r²SCAN+U single point with electric field gradients on a coarser k-mesh as a check (36 atoms, 160 k-points, spin-polarised): 6.0 min on 16 vCPUs (Intel Xeon).", "r²SCAN+U single point (36 atoms, 250 k-points, spin-polarised): 30 min on 16 vCPUs (Intel Xeon).", "Together these used 14 vCPU-hours."]}}